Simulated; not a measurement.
{"formula": "Sr4Au3Al", "space_group": "Pmm2", "property": "orbital make-up of the electronic states", "method": {"name": "r²SCAN, with Löwdin's projections of the states", "program": "our DFT code", "known_error": "In our tests on 61 crystals, our DFT code and VASP agreed within 0.05 eV on a centre and 1 point on a share nine times in ten, but another choice of orbitals often changes a share by 10 to 60% of itself, and typically moves a centre by 0.1 eV, or by 0.3 for an early metal's d and 0.7 for a metal's p."}, "notes": ["Our DFT code projects the states on free atoms' orbitals, made orthogonal by Löwdin's method, and our own script averages over energy, so counts and shares are approximate.", "A shell's centre is the mean energy of the middle 80% of its filled states, over all its element's atoms, and its marks are the means around their 10% and 90% points. Its count includes its share of the bonds, so a formally empty shell has one too.", "Energies are from the Fermi level, and states are counted down to −12 eV, or −17 for Al 3p. A shell may have gaps between its marks, so its centre is a mean and needn't be a level. Weight in a distant band can pull a mark far out, and the centre too.", "Densities of states are of both spins, and are converged to about 5%, except beside narrow peaks and in dips. Those at the Fermi level are averaged over about 0.1 eV, so beside a steep edge they take in its tail.", "The rest of the states lies in shells that aren't named, such as most elements' outer s, or in no orbital, as between the atoms. Most metals' empty p shells aren't projected on, so their neighbours' counts and shares take in part of that weight.", "The empty d shell of Sr is projected on for the shares, and not for the counts.", "The d shell of Sr is wide enough to take in part of the neighbours' states, so its weight at the Fermi level can be too high.", "These states are calculated without spin–orbit coupling, which would split Au 5d."], "values": {"filled_shells": {"Au 5d": {"electrons_per_atom": 9.8, "centre_eV": -4.79, "lower_mark_eV": -5.5, "upper_mark_eV": -4.0}, "Al 3p": {"electrons_per_atom": 3.0, "centre_eV": -1.64, "lower_mark_eV": -4.9, "upper_mark_eV": -0.2}}, "states_at_the_fermi_level_per_eV_per_atom": 0.72, "mean_states_per_eV_per_atom_in_ranges_from_the_fermi_level": {"−1.5 to 0 eV": 0.43, "−0.3 to 0 eV": 0.53, "0 to 0.3 eV": 0.75, "0 to 1.5 eV": 0.78}, "shares_at_the_fermi_level_percent": {"Sr 4d": 50, "Al 3p": 19, "Au 5d": 3, "the rest": 28}, "states_at_the_fermi_level_per_eV_per_atom_of_its_element": {"Sr 4d": 0.71, "Au 5d": 0.057, "Al 3p": 1.12}}, "structure": {"cell": {"a": 4.445, "b": 4.673, "c": 11.723}, "sites": [["Sr", "1a", 0, 0, 0], ["Sr", "1b", 0, 0.5, 0.2937], ["Sr", "1c", 0.5, 0, 0.5066], ["Sr", "1d", 0.5, 0.5, 0.7802], ["Au", "1a", 0, 0, 0.7188], ["Au", "1b", 0, 0.5, 0.5692], ["Au", "1c", 0.5, 0, 0.1987], ["Al", "1d", 0.5, 0.5, 0.0912]], "relaxed_in": "r²SCAN", "starting_structure": "a calculated one from the Alexandria database"}, "ground_state": {"method": "r²SCAN", "program": "our DFT code", "energy_above_hull_meV_per_atom": 39, "magnetic_order": "none"}, "notes_on_the_results": {"notes": ["Within 1.5 eV of the Fermi level the density of states, per eV and atom and averaged over about 0.1 eV, is highest (0.93) at +0.65 eV. Within 1.5 eV of the Fermi level it is lowest (0.28) at the lower end of that range."]}, "run_times": {"this_property": ["Our DFT code, r²SCAN single point with density of states, 2 runs (8 atoms, 192 k-points, 1,260-point k-mesh for the density of states): 43 to 50 s each on 16 vCPUs (AMD EPYC).", "Of these, the runs added for the analysis of the shells (methods run: r²SCAN) used 11 vCPU-minutes.", "Of these, the runs added for the analysis of the Fermi level (methods run: r²SCAN) used 13 vCPU-minutes.", "A calculation may also rest on runs that weren't added for it."]}}